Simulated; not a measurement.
{"formula": "Li4Ni7O14", "space_group": "P-1", "property": "orbital make-up of the electronic states", "method": {"name": "r²SCAN+U (U = 2.4 eV on Ni), with Löwdin's projections of the states", "program": "our DFT code", "known_error": "In our tests on eleven compounds of Cr to Ni, VASP's U, which acts on other orbitals than our DFT code's, gave the d states 1 to 9 points more of the valence edge, in one made the lowest empty state another band's, and moved the d states' centre up by up to 0.4 eV and the anion's p down by up to 0.6 in the five where those were compared, while another choice of orbitals often changes a share by 10 to 60% of itself."}, "notes": ["Our DFT code projects the states on free atoms' orbitals, made orthogonal by Löwdin's method, and our own script averages over energy, so counts and shares are approximate.", "A shell's centre is the mean energy of the middle 80% of its filled states, over all its element's atoms, and its marks are the means around their 10% and 90% points. Its count includes its share of the bonds, so a formally empty shell has one too.", "What a shell has below the lowest energy that is counted, as in the 2s bands of N, O and F, is left out, so its count can be short.", "Energies are from the valence-band top, and states are counted down to −12 eV. A shell may have gaps between its marks, so its centre is a mean and needn't be a level. Weight in a distant band can pull a mark far out, and the centre too.", "The U lowers the filled states of the shell that it acts on and raises the empty ones, so these figures depend on its size.", "The shares of the highest filled and the lowest empty state are means over any states that are degenerate with them. Those within 0.3 eV can differ, since a flatter band nearby can outweigh that state.", "The rest of the states lies in shells that aren't named, such as most elements' outer s, or in no orbital, as between the atoms. Most metals' empty p shells aren't projected on, so their neighbours' counts and shares take in part of that weight.", "The remaining notes are on the crystal's structure and ground state.", "In our tests on oxides, the gap in r²SCAN with a U missed measured ones by 0.5 eV on average, and was about as often too wide as too narrow.", "r²SCAN+U can choose the wrong magnetic order, or give one to a crystal that really has none."], "caution": "The crystal's structure or ground state is in some doubt; see the notes after the results.", "structure": {"cell": {"a": 4.888, "b": 6.388, "c": 7.582, "alpha": 87.72, "beta": 79.53, "gamma": 83.7}, "sites": [["Li", "2i", 0.0746, 0.8572, 0.3598], ["Li", "2i", 0.2225, 0.5753, 0.0746], ["Ni", "1a", 0, 0, 0], ["Ni", "2i", 0.1386, 0.7118, 0.7201], ["Ni", "2i", 0.288, 0.4242, 0.4311], ["Ni", "2i", 0.4312, 0.1384, 0.1435], ["O", "2i", 0.0128, 0.4558, 0.6743], ["O", "2i", 0.0878, 0.266, 0.054], ["O", "2i", 0.1651, 0.1681, 0.3775], ["O", "2i", 0.2236, 0.9775, 0.7723], ["O", "2i", 0.3079, 0.8857, 0.0958], ["O", "2i", 0.3725, 0.6884, 0.4945], ["O", "2i", 0.4504, 0.6062, 0.8209]], "relaxed_in": "r²SCAN+U (U = 2.4 eV on Ni)", "starting_structure": "a calculated one from the Materials Project"}, "values": {"filled_shells": {"Ni 3d": {"electrons_per_atom": 8.0, "centre_eV": -3.71, "lower_mark_eV": -6.1, "upper_mark_eV": -1.5}, "O 2p": {"electrons_per_atom": 5.0, "centre_eV": -3.35, "lower_mark_eV": -6.1, "upper_mark_eV": -1.0}}, "shares_within_0.3_eV_of_the_valence_band_top_percent": {"O 2p": 67, "Ni 3d": 30, "the rest": 3}, "shares_within_0.3_eV_of_the_conduction_band_bottom_percent": {"O 2p": 49, "Ni 3d": 46, "the rest": 5}, "shares_of_the_highest_filled_state_percent": {"O 2p": 67, "Ni 3d": 31, "the rest": 2}, "shares_of_the_lowest_empty_state_percent": {"Ni 3d": 51, "O 2p": 41, "the rest": 7}}, "ground_state": {"method": "r²SCAN+U", "program": "our DFT code", "energy_above_hull_meV_per_atom": 39, "magnetic_order": "antiferromagnetic"}, "notes_on_the_results": {"notes": ["The remaining notes are on the crystal's structure and ground state.", "In rougher runs, whose k-points may differ, another magnetic order lies only 2.6 meV per magnetic atom above the one that is given, and has a gap in r²SCAN+U that is about 0.4 eV narrower.", "The electrons with a U may settle in several states, and this is the lowest that a search found in this cell."]}, "run_times": {"this_property": ["Our DFT code, r²SCAN+U single point with density of states (25 atoms, 120 k-points, 864-point k-mesh for the density of states, spin-polarised): 27 min on 16 vCPUs (Intel Xeon)."]}}